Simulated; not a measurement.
{"formula": "Pd3PtGe2", "space_group": "Ibam", "property": "plasma frequency and Fermi velocity", "method": {"name": "r²SCAN", "program": "The DFT code and BoltzTraP2 26.3.1", "known_error": "In our tests on 28 metals, its plasma frequencies missed the measured ones by 13% in the median and were mostly too high, most of all in the magnets Fe and FeSn, at 1.7 and 2.6 times the measured."}, "notes": ["BoltzTraP2 interpolated the bands from 3424 irreducible k-points. The sums over the Fermi surface are at 300 K, without spin–orbit coupling. The plasma frequency is Drude's, unscreened. All electrons are taken to have one mean free path λ, which isn't calculated. Correlations that make electrons heavier are left out."], "structure": {"cell": {"a": 5.43, "b": 12.794, "c": 5.423}, "sites": [["Pd", "4a", 0, 0, 0.25], ["Pd", "8j", 0.2426, 0.1833, 0], ["Pt", "4b", 0.5, 0, 0.25], ["Ge", "8j", 0.2469, 0.3708, 0]], "relaxed_in": "r²SCAN", "starting_structure": "a calculated one from the Alexandria database"}, "values": {"plasma_frequency_eV": 2.85, "rms_fermi_velocity_1e5_m_per_s": 5.13, "resistivity_times_mean_free_path_1e-16_ohm_m2": 34.6, "lowest_plasma_frequency_eV": 2.35, "highest_plasma_frequency_eV": 3.12, "resistivity_times_mean_free_path_along_best_axis_1e-16_ohm_m2": 28.5, "resistivity_times_mean_free_path_along_worst_axis_1e-16_ohm_m2": 51.0}, "ground_state": {"method": "r²SCAN", "program": "dft", "energy_above_hull_meV_per_atom": 38, "magnetic_order": "none"}, "notes_on_the_results": {"notes": ["The plasma frequency is 3.12 eV along c, 3.01 along a and 2.35 along b, with a root mean square of 2.85. On their own k-mesh, these sums have 0.19 states per eV and atom at the Fermi level.", "The resistivity times λ is 28.5 × 10⁻¹⁶ Ω m² along c, 31.3 along a and 51.0 along b, with a harmonic mean of 34.6."]}, "run_times": {"this_property": ["r²SCAN single point with band energies, 13 runs (12 atoms, 243 k-points): from 9 s (bands at 77 k-points) to 44 s (bands at 320 k-points) on 16 vCPUs, summing to 4.9 min.", "BoltzTraP2, band interpolation and Boltzmann transport, 4 runs (12 atoms, 7 bands): from 9 s (195 irreducible k-points) to 14 s (1,268 irreducible k-points) on 4 vCPUs (AMD EPYC), summing to 44 s.", "BoltzTraP2, band interpolation and Boltzmann transport (12 atoms, 7 bands, 3,424 irreducible k-points): 40 s on 32 vCPUs (AMD EPYC).", "Together these used 1.7 vCPU-hours."]}}